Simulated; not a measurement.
{"formula": "Zr3TiN4", "space_group": "Pm-3m", "property": "orbital make-up of the electronic states", "method": {"name": "r²SCAN, with Löwdin's projections of the states", "program": "our DFT code", "known_error": "In our tests on 61 crystals, our DFT code and VASP agreed within 0.05 eV on a centre and 1 point on a share nine times in ten, but another choice of orbitals often changes a share by 10 to 60% of itself, and typically moves a centre by 0.1 eV, or by 0.3 for an early metal's d and 0.7 for a metal's p."}, "notes": ["Our DFT code projects the states on free atoms' orbitals, made orthogonal by Löwdin's method, and our own script averages over energy, so counts and shares are approximate.", "A shell's centre is the mean energy of the middle 80% of its filled states, over all its element's atoms, and its marks are the means around their 10% and 90% points. Its count includes its share of the bonds, so a formally empty shell has one too.", "What a shell has below the lowest energy that is counted, as in the 2s bands of N, O and F, is left out, so its count can be short.", "Energies are from the Fermi level, and states are counted down to −12 eV. A shell may have gaps between its marks, so its centre is a mean and needn't be a level. Weight in a distant band can pull a mark far out, and the centre too.", "Densities of states are of both spins, and are converged to about 5%, except beside narrow peaks and in dips. Those at the Fermi level are averaged over about 0.1 eV, so beside a steep edge they take in its tail.", "The rest of the states lies in shells that aren't named, such as most elements' outer s, or in no orbital, as between the atoms. Most metals' empty p shells aren't projected on, so their neighbours' counts and shares take in part of that weight."], "caution": "The crystal's structure or ground state is in some doubt; see the notes after the results.", "structure": {"cell": {"a": 4.517}, "sites": [["Zr", "3c", 0, 0.5, 0.5], ["Ti", "1a", 0, 0, 0], ["N", "1b", 0.5, 0.5, 0.5], ["N", "3d", 0.5, 0, 0]], "relaxed_in": "r²SCAN", "starting_structure": "an ordered model of a disordered alloy, made by putting other elements into a structure from the Materials Project or the Crystallography Open Database and relaxing it with the learned potential PET-OMat"}, "values": {"filled_shells": {"Zr 4d": {"electrons_per_atom": 2.4, "centre_eV": -4.46, "lower_mark_eV": -6.8, "upper_mark_eV": -0.6}, "Ti 3d": {"electrons_per_atom": 2.5, "centre_eV": -3.13, "lower_mark_eV": -5.9, "upper_mark_eV": -0.2}, "N 2p": {"electrons_per_atom": 4.2, "centre_eV": -5.27, "lower_mark_eV": -6.8, "upper_mark_eV": -3.6}}, "states_at_the_fermi_level_per_eV_per_atom": 0.37, "mean_states_per_eV_per_atom_in_ranges_from_the_fermi_level": {"−1.5 to 0 eV": 0.26, "−0.3 to 0 eV": 0.37, "0 to 0.3 eV": 0.39, "0 to 1.5 eV": 0.52}, "shares_at_the_fermi_level_percent": {"Zr 4d": 44, "Ti 3d": 38, "N 2p": 15, "the rest": 3}, "states_at_the_fermi_level_per_eV_per_atom_of_its_element": {"Zr 4d": 0.43, "Ti 3d": 1.14, "N 2p": 0.11}}, "ground_state": {"method": "r²SCAN", "program": "our DFT code", "energy_above_hull_meV_per_atom": 63, "magnetic_order": "antiferromagnetic", "kind_of_order_is_decided_in_this_method": false}, "notes_on_the_results": {"notes": ["Within 1.5 eV of the Fermi level the density of states, per eV and atom and averaged over about 0.1 eV, is highest (0.68) at the upper end of that range. Within 1.5 eV of the Fermi level it is lowest (0.15) at the lower end of that range.", "The remaining notes are on the crystal's structure and ground state.", "The magnetic order is undecided, since the lowest states are too close to rank with confidence. Only some starts reach its moments, and DFT often gives such a metal moments that the real one lacks, so this one's may not be real."]}, "run_times": {"this_property": ["Our DFT code, r²SCAN single point with density of states (16 atoms, 288 k-points, 1,815-point k-mesh for the density of states, spin-polarised): 30 s on 16 vCPUs (AMD EPYC)."]}}